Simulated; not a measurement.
{"formula": "Pd2AuIn2", "space_group": "P4/mbm", "property": "Mössbauer parameters", "of": {"nucleus": "197Au"}, "method": {"name": "r²SCAN", "program": "dft", "known_error": "Those of linear gold(I) were 11 to 38% too small, and those of square-planar gold(III) up to 1.9 mm/s off, most of all where the measured one is near zero."}, "notes": ["Spin–orbit coupling is left out, which can move the gradients at and beside Au and In. In our tests it moved some heavy elements' by next to nothing, and Bi's in Bi₂Se₃ by over half."], "caution": "The crystal's structure or ground state is in some doubt; see the notes after the results.", "values": {"sites": {"Au": {"isomer_shift_mm_per_s": null, "quadrupole_splitting_mm_per_s": 1.8, "Vzz_1e21_V_per_m2": 16.9, "asymmetry": 0, "Vzz_axis": "along c"}}}, "structure": {"cell": {"a": 7.393, "c": 3.33}, "sites": [["Pd", "4g", 0.1387, 0.6387, 0], ["Au", "2a", 0, 0, 0], ["In", "4h", 0.3389, 0.8389, 0.5]], "relaxed_in": "r²SCAN", "starting_structure": "a calculated one from the Alexandria database"}, "ground_state": {"method": "r²SCAN", "program": "dft", "energy_above_hull_meV_per_atom": 39, "magnetic_order": "none"}, "notes_on_the_results": {"notes": ["The parameters are for atoms at rest. Velocities are for the γ ray of 77.3 keV. The splitting has the sign of eQVzz, for the ground level's tabulated quadrupole moment Q of +547 mb (Stone, IAEA, INDC(NDS)-0833, 2021).", "At Au the isomer shift comes out as +1.17 mm/s.", "By Löwdin's projections in the DFT code, Au's d orbitals hold 9.74 electrons, and dxy + dx²−y² − (dxz + dyz)/2 − dz² is −0.05, with z along the axis of Vzz. These counts move charge from anions to cations, so they compare only between sites with like neighbours, and to about 0.03 electron. A positive imbalance makes Vzz more positive, but uneven p orbitals, which aren't counted, often outweigh it.", "The isomer shift is against a source in Pt, from the density at the nucleus by a straight line that is fitted to the measured shifts of 12 sites. It misses those by nearly a fifth of their range, so the shift isn't given as a value.", "The remaining notes are on the crystal's structure and ground state.", "Another structure of this formula, one from Alexandria in space group Cmc2_1, lies 8 meV per atom below the crystal."]}, "run_times": {"this_property": ["r²SCAN single point with electric field gradients (10 atoms, 2,160 k-points): 1.9 min on 4 vCPUs (Intel Xeon).", "r²SCAN single point with electric field gradients on a coarser k-mesh as a check (10 atoms, 1,078 k-points): 27 s on 4 vCPUs (Intel Xeon).", "r²SCAN single point (10 atoms, 500 k-points): 61 s on 4 vCPUs (Intel Xeon).", "Together these used 14 vCPU-minutes."]}}